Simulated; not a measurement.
{"formula": "Li3Mg5PbSb3", "space_group": "R3m", "property": "refractive index and optical absorption", "method": {"name": "r²SCAN+rVV10 by independent particles, moved to HSE06's gap, without excitons, local fields, phonons or spin–orbit coupling", "program": "dft", "known_error": "In our tests on 54 crystals with direct gaps over 1.2 eV, it missed the refractive index measured below the gap by 3% on average, while Abbe numbers were about a quarter too high, and absorption near the edge was often only half the measured."}, "notes": ["If p, d or f levels of Pb and Sb form a band edge, spin–orbit coupling mixes them, which can shrink the spread between polarisations.", "The onsets share the error of HSE06's gap. In our tests on 56 compounds of Tl, Pb or Bi, HSE06 without spin–orbit coupling missed the measured gap by 0.5 eV on average, and was usually too wide.", "The remaining notes are on the crystal's structure and ground state.", "Without spin–orbit coupling, the gap in r²SCAN+rVV10 of a compound of Pb, Bi or Po can be far wider than the real one, as it is in PbTe and Bi₂Te₃.", "With spin–orbit coupling a gap in r²SCAN+rVV10 is usually too narrow, so it needn't be nearer the real one than the gap without."], "caution": "Some of these results are doubtful; see the notes after them.", "structure": {"cell": {"a": 4.716, "c": 46.178}, "sites": [["Li", "3a", 0, 0, 0], ["Li", "3a", 0, 0, 0.2507], ["Li", "3a", 0, 0, 0.5014], ["Mg", "3a", 0, 0, 0.1259], ["Mg", "3a", 0, 0, 0.3743], ["Mg", "3a", 0, 0, 0.6255], ["Mg", "3a", 0, 0, 0.7499], ["Mg", "3a", 0, 0, 0.8766], ["Pb", "3a", 0, 0, 0.0628], ["Sb", "3a", 0, 0, 0.3121], ["Sb", "3a", 0, 0, 0.563], ["Sb", "3a", 0, 0, 0.8142]], "relaxed_in": "r²SCAN+rVV10", "starting_structure": "a calculated one, made by putting other elements into a structure from the Materials Project or the Crystallography Open Database and relaxing it with the learned potential PET-OMat"}, "values": {"refractive_index_at_long_wavelengths": 3.21, "electronic_permittivity": 10.3, "refractive_index_at_589_nm": 4.12, "refractive_index_at_589_nm_by_polarisation": {"across c": 4.24, "along c": 3.89}, "birefringence_at_long_wavelengths": 0.099, "birefringence_at_589_nm": 0.357, "abbe_number": null, "onset_of_direct_absorption_at_1_per_μm_eV": 1.39, "onset_above_band_gap_eV": 0.7, "onset_of_direct_absorption_at_10_per_μm_eV": 2.09, "direct_absorption_at_589_nm_per_μm": 11, "efficiency_of_an_ideal_solar_cell_0.5_μm_thick_by_direct_absorption_percent": 11.6}, "ground_state": {"method": "r²SCAN+rVV10", "program": "dft", "energy_above_hull_meV_per_atom": 8, "magnetic_order": "none"}, "notes_on_the_results": {"notes": ["Every transition is moved up by 0.03 eV, which makes the least direct gap 1.33 eV, as in HSE06. The band gap in HSE06 is 0.70 eV, and without phonons nothing is absorbed between the two.", "The transition across r²SCAN+rVV10's least direct gap, at Γ, is allowed: its Kane energy 2|p|²/m is 7.54 eV, as a mean over polarisations (11 across c and 0.00 along c). That is summed over the 2 transitions within about 0.03 eV of the lowest.", "Some polarisation reaches 1 per μm at 1.37 eV, and at 2.00 eV all of them do, a spread of 0.64 eV. By axis, it is first reached at 1.37 eV across c and 2.00 eV along c.", "Up to 8 eV, the mean ε₂, smoothed by 0.1 eV, has a peak of 28 at 3.7 eV.", "Light of 589 nm lies above the direct gap, so the index there is the real part of a complex one, which we haven't tested and which can change fast with the wavelength. The mean index rises by 0.1935 from 656 to 486 nm, for an Abbe number of 16.1, which doesn't count, since the crystal absorbs at or near those wavelengths.", "Sunlight (AM1.5G) offers 60.8 mA/cm² above the band gap of 0.70 eV, of which a film 500 nm thick on a mirror, with no reflection at its front, absorbs 31.1 by direct transitions. With only the radiative loss of a perfect absorber with that gap, a film's efficiency would be 11.6%. With so indirect a gap a real film also absorbs with a phonon's help, as silicon does, and could be far more efficient.", "Spin–orbit coupling, which is left out, narrows the least direct gap by 0.46 eV, and may move the onsets by as much. A solar cell's efficiency could be far from this one."]}, "run_times": {"this_property": ["HSE06 single point with band energies (12 atoms, 64 k-points, bands at 2 k-points): 21 s on 16 vCPUs (AMD EPYC).", "r²SCAN+rVV10 single point with independent-particle optics (12 atoms, 128 k-points, 114 bands, k·p interpolation between the k-points): 81 s on 4 vCPUs (Intel Xeon).", "r²SCAN+rVV10 single point with independent-particle optics (12 atoms, 128 k-points, 1 k-point for the optics, 19 empty bands): 54 s on 4 vCPUs (Intel Xeon).", "Together these used 15 vCPU-minutes."]}}